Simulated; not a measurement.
{"formula": "Rb2AuH3", "space_group": "C2/c", "property": "effective masses", "method": {"name": "r²SCAN without spin–orbit coupling or phonons, as the bare bands' conductivity masses, averaged over each edge's carriers at 300 K", "program": "The DFT code and BoltzTraP2 26.3.1", "known_error": "In our tests against HSE06 with spin–orbit coupling, r²SCAN's mean masses were 8% off for the electrons of 12 semiconductors and 13% off for the holes of nine, which were mostly too light."}, "notes": ["A carrier's mass is the harmonic mean over directions.", "The distance to the next band is the least at one k-point, among the states within 0.1 eV of the edge.", "Spin–orbit coupling on its heavy atoms can change the masses markedly.", "Spin–orbit coupling splits a degenerate valence top, and can make the holes' density-of-states mass lighter.", "Coordinates of k are in the reciprocal axes of the conventional cell.", "The remaining notes are on the crystal's structure and ground state.", "The gap in r²SCAN is typically 20 to 30% too narrow, by our tests."], "caution": "Some of these results are doubtful; see the notes after them.", "structure": {"cell": {"a": 11.166, "b": 7.189, "c": 7.997, "beta": 121.07}, "sites": [["Rb", "8f", 0.1659, 0.1768, 0.1854], ["Au", "4e", 0, 0.5601, 0.25], ["H", "4e", 0, 0.8276, 0.25], ["H", "8f", 0.16, 0.4899, 0.9356]], "relaxed_in": "r²SCAN", "starting_structure": "a calculated one from the Alexandria database"}, "values": {"electron_mass_mₑ": 0.5, "electron_masses_by_direction_mₑ": {"at 14° from c": 0.32, "along b": 0.68, "at 14° from the normal to the bc plane": 0.73}, "electron_density_of_states_mass_mₑ": 0.53, "effective_density_of_conduction_states_at_300_K_per_cm3": 9.7e+18, "conduction_bottom_at": "zone-boundary point k = (1, 0, 0)", "distance_to_the_next_conduction_band_eV": 1.61, "hole_mass_mₑ": 2.5, "hole_masses_by_direction_mₑ": {"along b": 1.4, "at 13° from the normal to the bc plane": 2.9, "at 13° from c": 7.3}, "hole_density_of_states_mass_mₑ": 6.7, "effective_density_of_valence_states_at_300_K_per_cm3": 4.4e+20, "valence_top_at": "zone-boundary point k = (1, 0, −0.5)", "distance_to_the_next_valence_band_eV": 0.0}, "ground_state": {"method": "r²SCAN", "program": "dft", "energy_above_hull_meV_per_atom": 42, "magnetic_order": "none"}, "notes_on_the_results": {"notes": ["Two bands meet at the valence top, to within 5 meV.", "HSE06 puts the valence top near k = (0.85, 0.03, −0.28), so the holes' masses may differ from these."]}, "run_times": {"this_property": ["r²SCAN single point with band energies, 6 runs (12 atoms, 36 k-points): from 9 s (bands at 59 k-points) to 22 s (bands at 320 k-points) on 16 vCPUs (Intel Xeon), summing to 87 s.", "r²SCAN single point with band energies (12 atoms, 36 k-points, bands at 1 k-point): 9 s on 4 vCPUs (Intel Xeon).", "BoltzTraP2, band interpolation and Boltzmann transport (12 atoms, 3 bands, 715 irreducible k-points): 24 s on 4 vCPUs (AMD EPYC).", "Together these used 25 vCPU-minutes."]}}